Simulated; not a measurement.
{"formula": "C19H13N", "space_group": "C2/c", "property": "spin–orbit splittings at the band edges", "method": {"name": "r²SCAN with spin–orbit coupling", "program": "dft", "known_error": "In our tests on 11 semiconductors with no atom heavier than tellurium, r²SCAN's split-off energies were typically 5% under the measured ones (in Carrier and Wei, arXiv:cond-mat/0403409), while its gaps are usually too narrow, and its spin splittings have had only one test against measurement (Sakano et al., arXiv:1205.3005)."}, "notes": ["The bands, and so the gap, were made self-consistent with spin–orbit coupling, with no atom moved.", "The crystal has an inversion, which with time reversal keeps every level twofold, so no band's spins are split.", "Coordinates of k are in the reciprocal axes of the conventional cell.", "The remaining notes are on the crystal's structure and ground state.", "In a crystal of molecules, the gap in r²SCAN+rVV10 was typically 35 to 45% narrower than by G₀W₀ in our tests."], "structure": {"cell": {"a": 5.991, "b": 20.713, "c": 9.946, "beta": 102.31}, "sites": [["C", "4e", 0, 0.0032, 0.25], ["C", "4e", 0, 0.7952, 0.25], ["C", "4e", 0, 0.9315, 0.25], ["C", "8f", 0.0697, 0.3273, 0.4711], ["C", "8f", 0.0715, 0.3957, 0.4704], ["C", "8f", 0.1114, 0.4296, 0.1009], ["C", "8f", 0.1156, 0.2946, 0.1012], ["C", "8f", 0.1372, 0.1055, 0.1865], ["C", "8f", 0.143, 0.0385, 0.1835], ["C", "8f", 0.1901, 0.1719, 0.8237], ["C", "8f", 0.1914, 0.1023, 0.8234], ["H", "4e", 0, 0.7427, 0.25], ["H", "8f", 0.1074, 0.4819, 0.1016], ["H", "8f", 0.1168, 0.2423, 0.1043], ["H", "8f", 0.2166, 0.3017, 0.5294], ["H", "8f", 0.2216, 0.4209, 0.526], ["H", "8f", 0.2483, 0.1332, 0.1346], ["H", "8f", 0.2576, 0.0139, 0.1297], ["N", "4e", 0, 0.1394, 0.25]], "relaxed_in": "r²SCAN+rVV10", "starting_structure": "a measured one from the Crystallography Open Database"}, "values": {"r²SCAN_gap_without_the_coupling_eV": 2.02, "r²SCAN_gap_with_the_coupling_eV": 2.02, "valence_top_at": "near k = (0.47, 0.03, −0.28)", "conduction_bottom_at": "near k = (0.47, 0.03, −0.44)", "valence_spin_splitting_meV": 0, "valence_spin_splitting_coefficient_α_eV_Å": 0, "conduction_spin_splitting_meV": 0, "conduction_spin_splitting_coefficient_α_eV_Å": 0}, "ground_state": {"method": "r²SCAN+rVV10", "program": "dft", "energy_above_hull_meV_per_atom": 174, "magnetic_order": "none"}, "notes_on_the_results": {"notes": ["Without the coupling, neither edge is a threefold level that lies clear of the other bands, so no split-off energy is given.", "The remaining notes are on the crystal's structure and ground state.", "Its volume ends 5% smaller than in the measured structure from which it began. The calculation leaves out thermal and zero-point expansion."]}, "run_times": {"this_property": ["r²SCAN single point, 2 runs (66 atoms): 11 s (20 k-points) and 14 s (60 k-points) on 16 vCPUs (Intel Xeon).", "r²SCAN single point with band energies, 2 runs (66 atoms, 20 k-points): 17 s (bands at 29 k-points) and 31 s (bands at 65 k-points) on 16 vCPUs (Intel Xeon).", "r²SCAN+SOC single point with band energies (66 atoms, 20 k-points, with a search for the band edges over many further k-points): 37 s on 16 vCPUs (Intel Xeon).", "Together these used 29 vCPU-minutes."]}}